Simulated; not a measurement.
{"formula": "Sr3CaO4", "space_group": "Cmmm", "property": "point defect", "of": {"defect": "Tb on Ca's site"}, "method": {"name": "r²SCAN supercell at one k-point, searched from several starting structures in PBEsol, corrected for its size, and set against HSE06's band edges, with the 4f electrons of Tb held in the core, as many as Tb³⁺ has", "program": "VASP 6.6.1, with our DFT code for the band edges and the permittivity, and pydefect 0.10.1 for the correction", "known_error": "This sort of defect wasn't checked systematically, but donors' levels deeper than 0.1 eV were 0.4 eV from measured ones on average, and anion vacancies' 0.6 eV; any level at which the 4f shell of Tb gains or loses an electron is missing, and so is any charge that needs one; formation energies were 0.5 eV off for Schottky and Frenkel pairs, nearly all in halides, and a like calculation of neutral oxygen vacancies was 0.8 eV off."}, "notes": ["Charges from +1 to −1 were calculated, in a supercell of 48 atoms whose images lie 9.5 Å apart. There, at one mean-value k-point, away from Γ, VASP relaxed ten defect structures with PBEsol, and then, with r²SCAN, the best at each charge that the defect held. A relaxation stops, often at its first step in the second functional, once it is predicted to gain under 4 meV more in the first or 8 meV in the second, and that gain is counted. One that runs out of steps may have up to 50 meV left. The size correction (after Kumagai and Oba) uses a static permittivity of 17.9 to 18.6 by axis.", "The remaining notes are on the crystal's structure and ground state.", "The gap in r²SCAN is typically 20 to 30% too narrow, by our tests."], "caution": "Some of these results are doubtful; see the notes after them.", "structure": {"cell": {"a": 7.181, "b": 10.146, "c": 3.587}, "sites": [["Sr", "2a", 0, 0, 0], ["Sr", "4f", 0.25, 0.25, 0.5], ["Ca", "2b", 0.5, 0, 0], ["O", "4h", 0.2589, 0, 0.5], ["O", "4i", 0, 0.2551, 0]], "relaxed_in": "r²SCAN", "starting_structure": "a calculated one from the Alexandria database"}, "values": {"host_band_gap_eV": 4.81, "stable_charges": [1, 0], "transition_levels": [{"charges": "+1/0", "above_valence_band_eV": 4.79, "below_conduction_band_eV": 0.02, "kind": "shallow donor"}], "formation_energy_with_fermi_level_at_valence_band_top_eV": {"+1": -4.13, "0": 0.66}, "formation_energy_with_fermi_level_in_mid_gap_eV": -1.73, "growth_for_these_energies": {"favours_the_defect": "most", "chemical_potentials_from_elements_at_0_K_eV": {"Tb": -0.77, "Ca": -0.49}, "in_equilibrium_with": ["the phases into which the crystal would decompose, in its place", "elemental Sr", "solid CaO from the Materials Project", "solid SrO from the Materials Project", "solid SrTb₂O₄ from the Materials Project"]}}, "ground_state": {"method": "r²SCAN", "program": "our DFT code", "energy_above_hull_meV_per_atom": 27, "magnetic_order": "none"}, "notes_on_the_results": {"notes": ["Aligned by the mean electrostatic potential, HSE06's valence-band top lies 0.75 eV below r²SCAN's, and its conduction-band bottom 0.32 eV above r²SCAN's, whose gap is 3.74 eV with the supercell's settings. Unless it is said below, a deep level stays put while those edges move, so its depth changes by that edge's shift.", "The level (+1/0) is shallow: no deeper state of its electron was found by a search that began in PBEsol, and a hydrogen-like model with a calculated band mass of 0.54 free-electron masses binds it by roughly 0.022 eV.", "At a charge of +1, it has 6 O at 2.36 to 2.39 Å, where Ca had 6 O at 2.49 Å.", "The competing phases have Tb only as trivalent, so a real phase with another valence could raise the defect's least cost. These energies put the crystal 27 meV per atom above its competing phases of other formulas, which is within the functional's error, so it is taken as level with them, which narrows the chemical potentials' range or fixes them.", "The 4f electrons of Tb are held in the core, so any band edge, level or trapping that they would bring is left out. At a charge of −1 the extra electrons spread widely from each of the search's usual starting structures that settled in PBEsol, whose conduction band lies too low. So four distorted starting structures were relaxed again at a k-point where that band lies 0.64 eV higher. None gave a settled structure with those electrons localised in the gap. A DX centre isn't ruled out.", "O₂ is taken as no richer than at 1000 K and 1 bar, and all else is at 0 K. With the Fermi level less than 4.13 eV above the valence-band top its energy is below zero, so it would form until it had pushed the Fermi level back.", "Only the nearest neighbours are listed, so longer bonds may be left out. HSE06 often makes so wide a gap too narrow, by a few tenths of an eV or, in the widest, by over 2 eV, so levels may lie further from one edge or both than is given, and one just inside the true gap may be missed. The edges' error also passes into the formation energies of charged states, and of those with a shallow or localised carrier."]}, "run_times": {"this_property": ["Our DFT code, r²SCAN single point (8 atoms, 80 k-points): 5 s on 4 vCPUs (AMD EPYC).", "Our DFT code, HSE06 single point with band energies, 2 runs (8 atoms, 54 k-points, bands at 1 k-point): 17 to 18 s each on 16 vCPUs (AMD EPYC).", "Our DFT code, r²SCAN single point with band energies (8 atoms, 128 k-points, bands at 4 k-points): 6 s on 4 vCPUs (AMD EPYC).", "Our DFT code, r²SCAN DFPT Γ-point phonons, permittivity and Born charges with their ground state (8 atoms, 80 k-points, further k-points of its own for the field's response): 9 s on 16 vCPUs (AMD EPYC).", "pydefect, finite-size charge corrections, 9 runs: 2 s each on 4 vCPUs, summing to 18 s.", "Its runs, timed or not, include those on the perfect crystal, and any on an element, but not those behind its hull of competing phases."]}}